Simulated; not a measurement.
{"formula": "Mg3ZrPt4", "space_group": "Pmma", "property": "electric field gradients and quadrupole couplings", "method": {"name": "r²SCAN", "program": "dft", "known_error": "These runs use's own PAW data, which differ from the ground state's."}, "notes": ["The gradients are for atoms at rest. Vzz is the tensor's principal value of largest size. A coupling is the size of eQVzz/h, for the isotope's tabulated quadrupole moment Q (Stone, IAEA, INDC(NDS)-0833, 2021). A site's number counts its element's sites in the structure's order.", "Spin–orbit coupling is left out, which can move the gradients at and beside Pt. In our tests it moved some heavy elements' by next to nothing, and Bi's in Bi₂Se₃ by over half."], "caution": "Some of these results are doubtful; see the notes after them.", "structure": {"cell": {"a": 9.324, "b": 5.941, "c": 4.734}, "sites": [["Mg", "2a", 0, 0, 0], ["Mg", "2e", 0.25, 0, 0.4288], ["Mg", "2f", 0.25, 0.5, 0.4476], ["Zr", "2b", 0, 0.5, 0], ["Pt", "4h", 0, 0.2447, 0.5], ["Pt", "4k", 0.25, 0.2436, 0.9251]], "relaxed_in": "r²SCAN", "starting_structure": "a calculated one from the Alexandria database"}, "values": {"sites": {"Mg1": {"Vzz_1e21_V_per_m2": -0.71, "asymmetry": 0.38, "isotope": "25Mg", "quadrupole_coupling_size_MHz": 3.41, "highest_NQR_line_MHz": 0.995}, "Mg2": {"Vzz_1e21_V_per_m2": 0.52, "asymmetry": 0.3, "isotope": "25Mg", "quadrupole_coupling_size_MHz": 2.48, "highest_NQR_line_MHz": 0.732}, "Mg3": {"Vzz_1e21_V_per_m2": 0.46, "asymmetry": 0.14, "isotope": "25Mg", "quadrupole_coupling_size_MHz": 2.2, "highest_NQR_line_MHz": 0.657}, "Zr": {"Vzz_1e21_V_per_m2": -3.74, "asymmetry": 0.29, "isotope": "91Zr", "quadrupole_coupling_size_MHz": 15.9, "highest_NQR_line_MHz": 4.69}, "Pt1": {"Vzz_1e21_V_per_m2": 15.7, "asymmetry": 0.33, "Vzz_axis": "at 61° to its shortest bond (to Mg)"}, "Pt2": {"Vzz_1e21_V_per_m2": -6.22, "asymmetry": 0.71, "Vzz_axis": "towards a neighbouring Pt"}}}, "ground_state": {"method": "r²SCAN", "program": "dft", "energy_above_hull_meV_per_atom": 7, "magnetic_order": "none"}, "notes_on_the_results": {"notes": ["By Löwdin's projections in the DFT code, Pt1's d orbitals hold 9.25 electrons, and dxy + dx²−y² − (dxz + dyz)/2 − dz² is −0.01, with z along the axis of Vzz; Pt2's d orbitals hold 9.23 electrons, and dxy + dx²−y² − (dxz + dyz)/2 − dz² is +0.07, with z along the axis of Vzz. These counts move charge from anions to cations, so they compare only between sites with like neighbours, and to about 0.03 electron. A positive imbalance makes Vzz more positive, but uneven p orbitals, which aren't counted, often outweigh it.", "The gradient at Pt1 and Pt2 is what is left of large parts that cancel.", "At Mg1, Mg2, Mg3 and Zr, a coarser mesh of k-points may change the gradient by up to a quarter, or by 0.04 × 10²¹ V/m² where it is small.", "We haven't compared a gradient at Pt1 and Pt2 with measurement, so the known error doesn't cover it."]}, "run_times": {"this_property": ["r²SCAN single point with electric field gradients (16 atoms, 700 k-points): 84 s on 4 vCPUs (Intel Xeon).", "r²SCAN single point with electric field gradients on a coarser k-mesh as a check (16 atoms, 336 k-points): 26 s on 4 vCPUs (Intel Xeon).", "r²SCAN single point (16 atoms, 336 k-points): 18 s on 16 vCPUs (AMD EPYC).", "Together these used 12 vCPU-minutes."]}}